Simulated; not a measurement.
{"material": "amorphous SiO₂/largely crystalline HfO₂ with an oxide layer of 75% Ti and 25% Y", "family": "dipole layers between amorphous silica and largely crystalline hafnia", "design": {"dopant": "Ti", "codopant": "Y", "share": 25}, "added_cations_1e14_per_cm2": {"Ti": 5.44, "Y": 1.81}, "method": "Learned potentials made this structure. NEP89 quenched the two films, and PET-MAD relaxed them, and then, with every mass set to 25 u, melted the middle of the stack at 5000 K, held it at 3200 K for 4.5 ps, cooled it to 1400 K in 9 ps and then to 100 K, and relaxed it. r²SCAN at 500 eV (PAW, Γ point, dipole correction) then relaxed it for up to 12 steps, towards 0.12 eV/Å. Atoms tagged 0 stayed where the potentials put them, and those tagged 2 moved as one body. The undoped stacks' and crystalline oxides' values were calculated beforehand in the DFT code, with the same PAW files. A threshold shift is the vacuum step of a blank, which is the same stack with a layer of HfO₂, less this stack's.", "check_against_measurements": "This method missed its check: for six elements, differences between mean shifts were 0.32 V off, where 0.25 was allowed and predicting no change gives 0.44. That supports a large change's direction, and not its size. The other quantities are unchecked. Measured with Ti alone, in other stacks: about +0.25 V for 1 nm of its oxide (Maeng et al., Applied Physics Letters 96, 082905, 2010). Measured with Y alone, in other stacks: −0.14 V for 0.1 nm of its oxide, and −0.22 V for 0.7 nm (Zheng et al., IEEE Transactions on Electron Devices, 2022).", "limits": "There is no silicon channel, gate metal or fixed charge, and the layer was put at the interface by hand. The potentials have no explicit long-range electrostatics. PET-MAD's energies favour large dipoles more than r²SCAN's do, so it probably exaggerates differences between layers. The slab's free faces can set its gap. The melt's height is fixed by an assumed volume for each oxide, which the added thickness mostly repeats.", "note": "This is one small glass. Its step scatters from glass to glass by 0.6 to 1.2 V, depending on the layer, so only the mean of many is a prediction. A state's shares are as the DFT code divides it among the atoms, and another division would give other shares.", "zero_of_the_shifts": "The blank only adds HfO₂ to HfO₂, which should shift nothing, yet its vacuum step lies 0.26 ± 0.05 V from that of the stack with no layer, for an unknown cause. So the zero of these shifts is unsure by about that much, and those from the blank were mostly more negative than the measured ones. This layer's mean shift is negative from the blank and positive from the stack with no layer, so the calculation doesn't show which way it moves a threshold.", "threshold_shift_of_all_cells_V": {"mean": -0.105, "standard_error": 0.063, "cells": 127, "mean_from_the_stack_with_no_layer": 0.158}, "r2SCAN": {"vacuum_step_hafnia_less_silica_eV": -0.913, "slab_gap_eV": 2.821, "highest_filled_state_shares": {"O": 0.95, "Si": 0.0, "Hf": 0.05, "Y": 0.0, "Ti": 0.0}, "lowest_empty_state_shares": {"O": 0.2, "Si": 0.01, "Hf": 0.02, "Y": 0.01, "Ti": 0.77}, "threshold_shift_V": -0.878, "largest_force_left_eV_per_angstrom": 0.078, "dopants": {"Ti": {"effective_coordination_number": 4.09, "oxygen_bond_angstrom": 1.859, "share_of_its_oxygens_on_Si": 0.26, "share_of_its_oxygens_on_Hf": 0.57}, "Y": {"effective_coordination_number": 6.08, "oxygen_bond_angstrom": 2.326, "share_of_its_oxygens_on_Si": 0.38, "share_of_its_oxygens_on_Hf": 0.46}}, "Si_O_Si_bridges": 44, "oxygens_on_one_Si": 9, "O_O_bonds": 0}, "structure_from_the_learned_potentials": {"cell_angstrom": [10.5, 10.5, 29.0], "elements": "O O Si O Si O Si O O O O Si O Si O O Si O O O O O O Si O O O O Si O O O Si Si Si O O Si O O Si O Si O O Si Si O O Si O Si Si O Si Si O O O O O O O O O O O Si O O Si Si Hf O O Hf O Hf Hf O O O O O O Hf O Hf O O O O O Hf Hf O Hf Hf O O Hf Hf O O Hf Hf Hf O O Hf O Hf O O O O O O Hf Hf O O O Hf O Hf O O O O O O O O O O O O Hf O O O Hf Hf Y O O O Ti O Ti O Ti O O O Ti O O O Ti O O Ti O Y O", "tags": "11100011000100101010111111001111011110100100110001010000101110011011010122222211221222221121222212211121121121211122221212121121112111112112112111111111111111111111111", "positions_angstrom": [[8.321, 1.655, 12.592], [3.238, 5.844, 9.985], [9.593, 6.606, 9.841], [10.055, 2.446, 8.998], [4.059, 4.326, 6.048], [10.076, 6.903, 7.84], [3.528, 1.075, 14.531], [7.908, 4.257, 12.499], [9.13, 8.247, 5.961], [6.52, 6.773, 7.803], [8.006, 0.011, 5.893], [4.8, 9.298, 10.77], [5.602, 4.932, 5.982], [1.937, 6.441, 5.74], [0.601, 7.403, 9.795], [5.473, 0.71, 6.63], [2.65, 5.837, 11.526], [7.048, 4.171, 8.035], [9.086, 6.841, 15.036], [9.766, 10.467, 7.746], [9.372, 0.468, 10.257], [5.755, 8.174, 10.089], [3.752, 9.798, 9.619], [3.036, 0.767, 9.48], [4.862, 3.883, 9.557], [9.04, 6.44, 11.511], [3.003, 5.303, 5.202], [2.064, 6.485, 7.365], [9.393, 0.712, 13.383], [2.969, 5.353, 18.253], [1.926, 3.68, 9.322], [7.314, 2.886, 10.323], [3.913, 1.186, 6.474], [7.542, 5.716, 11.829], [6.473, 4.062, 9.554], [6.624, 6.509, 12.87], [2.088, 7.222, 12.28], [9.46, 9.825, 6.256], [6.815, 5.418, 10.409], [7.665, 1.368, 8.088], [1.809, 9.397, 5.998], [8.293, 7.556, 9.439], [6.841, 5.403, 6.98], [6.835, 9.361, 8.007], [8.72, 9.744, 13.609], [0.363, 3.654, 9.897], [6.793, 7.977, 8.862], [0.389, 10.054, 5.472], [3.007, 0.001, 5.765], [4.836, 1.415, 11.747], [3.948, 2.685, 5.756], [3.369, 4.451, 9.122], [1.074, 7.456, 8.201], [0.328, 6.162, 5.435], [9.141, 1.09, 8.762], [9.542, 6.713, 6.313], [5.673, 0.094, 11.264], [3.537, 4.511, 7.529], [3.861, 1.751, 10.491], [5.842, 2.545, 12.329], [9.896, 4.986, 9.585], [3.166, 1.264, 7.92], [1.465, 8.93, 7.56], [0.274, 2.706, 11.247], [4.003, 8.841, 12.113], [2.218, 7.992, 5.236], [0.219, 0.455, 12.457], [7.412, 2.798, 11.957], [8.254, 5.712, 6.2], [1.533, 0.631, 10.068], [6.946, 0.243, 7.136], [0.241, 1.09, 10.954], [9.838, 8.604, 23.361], [2.835, 2.107, 21.792], [8.084, 4.511, 23.787], [8.087, 0.697, 22.272], [9.833, 2.109, 21.789], [4.586, 0.697, 22.275], [5.006, 6.057, 14.039], [8.049, 0.741, 19.904], [2.835, 7.354, 21.775], [1.087, 9.749, 23.792], [4.725, 8.621, 19.852], [8.09, 9.753, 23.793], [9.837, 4.827, 21.973], [6.337, 8.606, 23.364], [6.335, 10.081, 21.983], [1.088, 5.942, 22.255], [4.826, 0.94, 15.55], [9.696, 6.443, 17.761], [4.583, 9.752, 23.798], [1.502, 8.38, 19.661], [9.842, 7.355, 21.773], [2.837, 3.36, 23.373], [6.336, 3.363, 23.368], [8.084, 2.067, 23.744], [3.13, 7.112, 19.416], [9.835, 3.361, 23.371], [9.838, 10.081, 21.977], [7.18, 9.052, 16.11], [8.251, 10.017, 17.641], [9.582, 2.435, 16.441], [4.588, 2.065, 23.749], [4.451, 2.819, 18.072], [6.29, 7.023, 19.55], [1.087, 0.696, 22.271], [9.788, 1.838, 19.679], [0.98, 5.921, 19.95], [1.086, 7.306, 23.731], [9.924, 7.286, 19.644], [1.087, 4.505, 23.789], [1.004, 4.633, 18.264], [9.704, 9.093, 18.853], [3.849, 5.379, 12.535], [6.337, 4.828, 21.967], [8.089, 7.312, 23.726], [6.332, 2.108, 21.788], [2.838, 4.825, 21.975], [4.8, 5.129, 17.221], [8.087, 5.946, 22.253], [8.709, 4.088, 15.888], [4.588, 4.509, 23.789], [6.223, 6.076, 15.657], [2.836, 8.603, 23.363], [0.939, 0.709, 20.095], [8.026, 5.714, 16.553], [1.082, 2.062, 23.746], [4.642, 5.991, 20.178], [4.534, 7.273, 17.755], [6.655, 5.595, 18.132], [6.338, 7.358, 21.774], [8.158, 6.408, 20.164], [1.838, 3.059, 19.221], [5.755, 0.143, 17.854], [7.724, 1.469, 16.927], [9.69, 3.464, 18.58], [4.59, 7.312, 23.726], [9.775, 1.405, 14.782], [5.965, 10.163, 19.743], [2.836, 10.08, 21.979], [1.267, 5.803, 16.404], [4.496, 0.942, 20.184], [4.587, 5.944, 22.254], [1.091, 9.922, 18.488], [0.212, 6.182, 13.098], [0.954, 3.288, 16.643], [7.214, 8.72, 18.907], [4.073, 7.742, 14.593], [3.235, 1.904, 19.108], [1.232, 5.067, 11.469], [0.63, 7.467, 16.182], [1.887, 8.516, 17.072], [2.847, 8.516, 13.52], [3.865, 1.079, 12.969], [1.131, 7.823, 14.472], [6.01, 3.582, 16.344], [8.522, 8.63, 15.02], [9.712, 9.129, 16.29], [2.71, 2.381, 14.895], [0.969, 4.473, 14.066], [2.047, 4.064, 15.31], [2.87, 10.068, 14.729], [10.06, 0.855, 17.843], [5.821, 1.935, 16.836], [3.794, 4.989, 15.431], [4.139, 9.316, 16.678], [2.84, 0.42, 17.999]]}, "structure_after_r2SCAN": {"cell_angstrom": [10.5, 10.5, 29.0], "elements": "O O Si O Si O Si O O O O Si O Si O O Si O O O O O O Si O O O O Si O O O Si Si Si O O Si O O Si O Si O O Si Si O O Si O Si Si O Si Si O O O O O O O O O O O Si O O Si Si Hf O O Hf O Hf Hf O O O O O O Hf O Hf O O O O O Hf Hf O Hf Hf O O Hf Hf O O Hf Hf Hf O O Hf O Hf O O O O O O Hf Hf O O O Hf O Hf O O O O O O O O O O O O Hf O O O Hf Hf Y O O O Ti O Ti O Ti O O O Ti O O O Ti O O Ti O Y O", "tags": "11100011000100101010111111001111011110100100110001010000101110011011010122222211221222221121222212211121121121211122221212121121112111112112112111111111111111111111111", "positions_angstrom": [[8.272, 1.481, 12.603], [3.217, 5.722, 9.914], [9.586, 6.557, 9.815], [10.055, 2.446, 8.998], [4.059, 4.326, 6.048], [10.076, 6.903, 7.84], [3.477, 0.691, 14.593], [7.943, 4.12, 12.458], [9.13, 8.247, 5.961], [6.52, 6.773, 7.803], [8.006, 0.011, 5.893], [4.725, 9.193, 10.746], [5.602, 4.932, 5.982], [1.937, 6.441, 5.74], [0.603, 7.363, 9.793], [5.473, 0.71, 6.63], [2.598, 5.613, 11.416], [7.048, 4.171, 8.035], [9.096, 6.394, 14.859], [9.766, 10.467, 7.746], [9.328, 0.417, 10.233], [5.713, 8.106, 10.057], [3.726, 9.751, 9.577], [3.006, 0.724, 9.479], [4.861, 3.726, 9.516], [9.017, 6.331, 11.494], [3.003, 5.303, 5.202], [2.064, 6.485, 7.365], [9.318, 0.463, 13.357], [3.058, 4.547, 18.165], [1.956, 3.516, 9.293], [7.298, 2.775, 10.312], [3.913, 1.186, 6.474], [7.535, 5.583, 11.797], [6.468, 3.954, 9.533], [6.571, 6.328, 12.832], [1.987, 6.92, 12.198], [9.46, 9.825, 6.256], [6.785, 5.306, 10.396], [7.665, 1.368, 8.088], [1.809, 9.397, 5.998], [8.282, 7.528, 9.455], [6.841, 5.403, 6.98], [6.835, 9.361, 8.007], [8.655, 9.485, 13.574], [0.41, 3.633, 9.97], [6.793, 7.977, 8.862], [0.389, 10.054, 5.472], [3.007, 0.001, 5.765], [4.807, 1.284, 11.804], [3.948, 2.685, 5.756], [3.376, 4.309, 9.094], [1.074, 7.456, 8.201], [0.328, 6.162, 5.435], [9.141, 1.09, 8.762], [9.542, 6.713, 6.313], [5.612, -0.045, 11.295], [3.537, 4.511, 7.529], [3.799, 1.647, 10.581], [5.832, 2.434, 12.326], [9.894, 4.945, 9.546], [3.166, 1.264, 7.92], [1.465, 8.93, 7.56], [0.237, 2.588, 11.264], [3.869, 8.649, 12.025], [2.218, 7.992, 5.236], [0.148, 0.278, 12.421], [7.408, 2.65, 11.943], [8.254, 5.712, 6.2], [1.497, 0.551, 10.044], [6.946, 0.243, 7.136], [0.205, 0.988, 10.949], [9.899, 7.741, 23.337], [2.895, 1.244, 21.768], [8.144, 3.648, 23.763], [8.148, -0.166, 22.248], [9.894, 1.246, 21.765], [4.646, -0.166, 22.251], [4.916, 5.739, 13.892], [8.1, -0.051, 19.864], [2.896, 6.492, 21.752], [1.147, 8.886, 23.769], [4.836, 7.756, 19.878], [8.15, 8.89, 23.769], [9.898, 3.965, 21.949], [6.398, 7.743, 23.341], [6.396, 9.219, 21.959], [1.149, 5.08, 22.231], [4.712, 0.333, 15.645], [9.594, 6.016, 17.616], [4.644, 8.89, 23.774], [1.534, 7.566, 19.469], [9.902, 6.492, 21.749], [2.898, 2.497, 23.35], [6.397, 2.501, 23.345], [8.145, 1.204, 23.72], [3.224, 6.373, 19.403], [9.896, 2.498, 23.347], [9.899, 9.219, 21.953], [7.235, 8.394, 16.044], [8.246, 9.368, 17.649], [9.456, 1.944, 16.53], [4.648, 1.202, 23.725], [4.498, 1.742, 18.353], [6.408, 6.224, 19.597], [1.147, -0.167, 22.247], [9.854, 1.1, 19.671], [0.974, 5.146, 19.91], [1.147, 6.444, 23.707], [9.957, 6.559, 19.57], [1.148, 3.642, 23.765], [1.147, 3.793, 18.353], [9.712, 8.424, 18.876], [3.775, 5.072, 12.392], [6.397, 3.966, 21.943], [8.15, 6.45, 23.702], [6.392, 1.245, 21.764], [2.899, 3.962, 21.951], [4.777, 4.719, 16.977], [8.148, 5.083, 22.229], [8.544, 3.593, 15.988], [4.649, 3.646, 23.765], [6.148, 5.521, 15.479], [2.897, 7.741, 23.339], [1.006, -0.09, 20.082], [8.007, 5.341, 16.405], [1.143, 1.199, 23.722], [4.718, 5.181, 20.119], [4.295, 6.721, 17.619], [6.631, 5.118, 17.929], [6.399, 6.495, 21.75], [8.247, 5.548, 20.128], [1.789, 2.234, 19.294], [5.848, -0.669, 17.832], [7.669, 0.868, 17.004], [9.704, 2.764, 18.639], [4.651, 6.449, 23.702], [9.689, 1.068, 14.797], [6.045, 9.336, 19.718], [2.897, 9.217, 21.956], [1.281, 5.306, 16.372], [4.508, -0.041, 20.22], [4.648, 5.081, 22.23], [1.056, 9.207, 18.405], [0.147, 5.784, 13.051], [0.821, 2.823, 16.583], [7.287, 7.907, 18.882], [4.008, 7.417, 14.481], [3.213, 0.998, 19.315], [1.178, 4.818, 11.284], [0.587, 6.925, 16.098], [1.817, 8.038, 16.865], [2.74, 8.212, 13.438], [3.934, 0.898, 13.08], [1.068, 7.382, 14.384], [5.68, 2.932, 16.467], [8.574, 8.226, 14.903], [9.718, 8.643, 16.235], [2.708, 1.988, 15.068], [0.977, 4.051, 13.938], [1.961, 3.69, 15.277], [2.7, 9.73, 14.59], [10.062, 0.212, 17.818], [5.734, 1.261, 16.98], [3.711, 4.629, 15.233], [4.039, 8.737, 16.611], [2.865, -0.362, 18.062]]}, "run_times": ["melt and quench of 2 cells with the learned potential PET-MAD, 64 runs (167 atoms): 3,027 to 7,310 s each on 4 vCPUs (AMD EPYC, Intel Xeon).", "r²SCAN relaxation, 128 runs (167 atoms): 113 to 884 s each on 16 vCPUs (AMD EPYC, Intel Xeon).", "HSE06 single point, 4 runs (167 atoms): 478 to 940 s each on 16 vCPUs (AMD EPYC, Intel Xeon)."]}